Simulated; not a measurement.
{"formula": "SrCa3Au2", "space_group": "C2/m", "property": "Mössbauer parameters", "of": {"nucleus": "197Au"}, "method": {"name": "r²SCAN", "program": "dft", "known_error": "Those of linear gold(I) were 11 to 38% too small, and those of square-planar gold(III) up to 1.9 mm/s off, most of all where the measured one is near zero."}, "notes": ["Spin–orbit coupling is left out, which can move the gradients at and beside Au. In our tests it moved some heavy elements' by next to nothing, and Bi's in Bi₂Se₃ by over half.", "The line was fitted to shifts from −1.47 to +2.45 mm/s, so one outside that range may be further off."], "caution": "The crystal's structure or ground state is in some doubt; see the notes after the results.", "structure": {"cell": {"a": 18.721, "b": 4.113, "c": 10.46, "beta": 107.73}, "sites": [["Sr", "4i", 0.1117, 0, 0.1345], ["Ca", "4i", 0.0358, 0, 0.6804], ["Ca", "4i", 0.3136, 0, 0.1309], ["Ca", "4i", 0.3341, 0, 0.5032], ["Au", "4i", 0.2417, 0, 0.7135], ["Au", "4i", 0.4722, 0, 0.1167]], "relaxed_in": "r²SCAN", "starting_structure": "a calculated one from the Alexandria database"}, "values": {"sites": {"Au1": {"isomer_shift_mm_per_s": null, "quadrupole_splitting_mm_per_s": 1.39, "Vzz_1e21_V_per_m2": 12.3, "asymmetry": 0.65, "Vzz_axis": "along b"}, "Au2": {"isomer_shift_mm_per_s": null, "quadrupole_splitting_mm_per_s": -1.56, "Vzz_1e21_V_per_m2": -14.6, "asymmetry": 0.21, "Vzz_axis": "towards a neighbouring Au"}}}, "ground_state": {"method": "r²SCAN", "program": "dft", "energy_above_hull_meV_per_atom": 57, "magnetic_order": "none"}, "notes_on_the_results": {"notes": ["The parameters are for atoms at rest. Velocities are for the γ ray of 77.3 keV. The splitting has the sign of eQVzz, for the ground level's tabulated quadrupole moment Q of +547 mb (Stone, IAEA, INDC(NDS)-0833, 2021). A site's number counts its element's sites in the structure's order.", "At Au1 the isomer shift comes out as +6.90 mm/s.", "At Au2 the isomer shift comes out as +7.15 mm/s.", "By Löwdin's projections in the DFT code, Au1's d orbitals hold 9.69 electrons, and dxy + dx²−y² − (dxz + dyz)/2 − dz² is 0.00, with z along the axis of Vzz; Au2's d orbitals hold 9.69 electrons, and dxy + dx²−y² − (dxz + dyz)/2 − dz² is +0.01, with z along the axis of Vzz. These counts move charge from anions to cations, so they compare only between sites with like neighbours, and to about 0.03 electron. A positive imbalance makes Vzz more positive, but uneven p orbitals, which aren't counted, often outweigh it.", "The isomer shift is against a source in Pt, from the density at the nucleus by a straight line that is fitted to the measured shifts of 12 sites. It misses those by nearly a fifth of their range, so the shift isn't given as a value.", "The remaining notes are on the crystal's structure and ground state.", "The crystal's relaxation moved far from the starting structure.", "Another structure of this formula, one built by analogy with a form of SrCa₃Cd₂, in space group Pmc2_1, lies 46 meV per atom below the crystal."]}, "run_times": {"this_property": ["r²SCAN single point with electric field gradients (12 atoms, 480 k-points): 2.2 min on 4 vCPUs (Intel Xeon).", "r²SCAN single point with electric field gradients on a coarser k-mesh as a check (12 atoms, 240 k-points): 2.2 min on 4 vCPUs (Intel Xeon).", "r²SCAN single point (12 atoms, 240 k-points): 27 s on 16 vCPUs (Intel Xeon).", "Together these used 25 vCPU-minutes."]}}